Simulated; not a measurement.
{"formula": "YFeGa5", "space_group": "P4/mmm", "property": "plasma frequency and Fermi velocity", "method": {"name": "r²SCAN", "program": "The DFT code and BoltzTraP2 26.3.1", "known_error": "In our tests on 28 metals, its plasma frequencies missed the measured ones by 13% in the median and were mostly too high, most of all in the magnets Fe and FeSn, at 1.7 and 2.6 times the measured."}, "notes": ["BoltzTraP2 interpolated the bands from 1391 irreducible k-points. The sums over the Fermi surface are at 300 K, without spin–orbit coupling. The plasma frequency is Drude's, unscreened. All electrons are taken to have one mean free path λ, which isn't calculated. Correlations that make electrons heavier are left out.", "These are the figures of the magnetic order that is given, and can change much with that order.", "The remaining notes are on the crystal's structure and ground state.", "r²SCAN puts the magnetic metals Cr, Fe and Co too low in energy beside many of their compounds, so one that has been made can seem unstable, most of all where that element is among its competing phases.", "r²SCAN can give a metal moments that are too large, or that the real one lacks, and can choose the wrong order."], "structure": {"cell": {"a": 4.226, "c": 6.84}, "sites": [["Y", "1a", 0, 0, 0], ["Fe", "1b", 0, 0, 0.5], ["Ga", "1c", 0.5, 0.5, 0], ["Ga", "4i", 0, 0.5, 0.3106]], "relaxed_in": "r²SCAN", "starting_structure": "a calculated one from the Alexandria database"}, "values": {"plasma_frequency_eV": 3.13, "rms_fermi_velocity_1e5_m_per_s": 5.1, "resistivity_times_mean_free_path_1e-16_ohm_m2": 27.3, "lowest_plasma_frequency_eV": 2.94, "highest_plasma_frequency_eV": 3.5, "resistivity_times_mean_free_path_along_best_axis_1e-16_ohm_m2": 22.6, "resistivity_times_mean_free_path_along_worst_axis_1e-16_ohm_m2": 30.4}, "ground_state": {"method": "r²SCAN", "program": "dft", "energy_above_hull_meV_per_atom": 8, "magnetic_order": "antiferromagnetic"}, "notes_on_the_results": {"notes": ["The plasma frequency is 2.94 eV in the ab plane and 3.50 along c, with a root mean square of 3.13. On their own k-mesh, these sums have 0.25 states per eV and atom at the Fermi level.", "The resistivity times λ is 30.4 × 10⁻¹⁶ Ω m² in the ab plane and 22.6 along c, with a harmonic mean of 27.3."]}, "run_times": {"this_property": ["r²SCAN single point with band energies, 10 runs (14 atoms, 392 k-points, spin-polarised): from 28 s (bands at 38 k-points) to 79 s (bands at 320 k-points) on 16 vCPUs (AMD EPYC), summing to 9.1 min.", "BoltzTraP2, band interpolation and Boltzmann transport, 5 runs (14 atoms): from 3 s (12 bands, 38 irreducible k-points) to 17 s (12 bands, 1,391 irreducible k-points) on 4 vCPUs (AMD EPYC), summing to 39 s.", "Together these used 2.5 vCPU-hours."]}}